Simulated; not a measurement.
{"formula": "WF6", "space_group": "Pnma", "property": "Bader charges", "method": {"name": "r²SCAN+rVV10, with Bader's analysis of the density", "program": "our DFT code", "known_error": "In our tests on over 100 crystals, our DFT code's and VASP's mean charges of an element differed by 0.01 e in the median, and by about 0.3 e at most, in perchlorates, where our DFT code's match a calculation with all the electrons."}, "notes": ["A Bader charge is not an oxidation state: in a salt it's usually smaller, and in an alloy it also counts how the atoms share the space.", "Our own script averages the atoms' charges, and gives any maximum of the density on a bond between two like atoms of a non-metal or metalloid to those atoms.", "The values leave out spin–orbit coupling.", "The remaining notes are on the crystal's structure and ground state.", "In a crystal of molecules, the gap in r²SCAN+rVV10 was typically 35 to 45% narrower than by G₀W₀ in our tests.", "With spin–orbit coupling a gap in r²SCAN+rVV10 is usually too narrow, so it needn't be nearer the real one than the gap without."], "values": {"mean_charges_e": {"W": 3.51, "F": -0.58}, "mean_basin_volumes_Å3": {"W": 8.1, "F": 14.4}}, "structure": {"cell": {"a": 9.209, "b": 8.42, "c": 4.88}, "sites": [["W", "4c", 0.127, 0.25, 0.0842], ["F", "4c", 0.0096, 0.25, 0.7797], ["F", "4c", 0.2439, 0.25, 0.3903], ["F", "8d", 0.0125, 0.096, 0.2414], ["F", "8d", 0.2413, 0.0956, 0.9289]], "relaxed_in": "r²SCAN+rVV10", "starting_structure": "a measured one from the Crystallography Open Database"}, "ground_state": {"method": "r²SCAN+rVV10", "program": "our DFT code", "energy_above_hull_meV_per_atom": 0, "magnetic_order": "none"}, "notes_on_the_results": {"notes": ["The remaining notes are on the crystal's structure and ground state.", "Its volume ends 6% smaller than in the measured structure from which it began. The calculation leaves out thermal and zero-point expansion."]}, "run_times": {"this_property": ["Our DFT code, r²SCAN+rVV10 single point with Bader charges (28 atoms, 108 k-points): 19 s on 16 vCPUs (AMD EPYC)."]}}